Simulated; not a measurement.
{"material": "amorphous As₁₈Se₈₂", "family": "infrared chalcogenide glasses", "design": {"base": "Se", "second": "As", "second_percent": 18, "third": null, "third_percent": 0, "fourth": null, "fourth_percent": 0}, "nominal_atomic_percent": {"As": 18.0, "Se": 82.0}, "method": "A learned potential (a NEP) cooled 6 melts of about 100 atoms (starting temperature 1200 K) at 0.7 K/ps, under 0.3 GPa, and another, PET-MAD, annealed them. r²SCAN+rVV10 then relaxed each glass's atoms and volume at 0 K. The melts were cooled under a load, which was chosen to bring six trial glasses near their measured densities. So fast a quench leaves more disorder than a real glass has, and the composition may really crystallise or unmix. VASP then calculated the cells in r²SCAN+rVV10 at one k-point, without spin. A cell counts as relaxed if no force is over 0.15 eV/Å. A learned potential proposes how the ions follow a strain or a field, and directions in which it slides are pinned. That can leave one cell's modulus a fifth too high. The moduli are Voigt's averages, an upper bound. Neighbours are counted within 0.4 Å of the sum of their covalent radii but not across four-membered rings, and their means are over the atoms. The mean bond length averages each kind of bond's median. The formation energy is from the elements' crystals and molecules, whose runs had their own cutoff and k-meshes, with no correction. The electrons' responses are plain r²SCAN's. The spectrum is of independent electrons on a finer mesh, with the empty bands raised by HSE06's shift. Tauc's line is fitted where α is 100,000 to 400,000 per cm. The index is at 1550 nm, from that spectrum alone. The index leaves out the defects' absorption, below the Tauc gap or under 0.25 eV in r²SCAN. A nearly gapless cell's index can be a fifth from the others'.", "check_against_measurements": {"summary": "Against measurements on chalcogenide films and glasses, this method's mean error, and its root-mean-square error in a change, were: density 3% low and 4% (32 cases, and 1 with no value); Young's modulus 14% low and 20% (32 cases); index 7% high and 11% (18 cases); dielectric constant κ 4% high and 24% (8 cases, and 2 with no value); Tauc gap 22% low and 29% (27 cases). Over amorphous materials of all sorts, they were 1% high and 2% for 50 bond lengths, and 1% high and 13% for 53 coordination numbers. Between like materials the Tauc gap did no better than predicting no change. There were too few cases to judge dielectric constant κ. No formation energy or thermal conductivity was compared.", "properties": {"density": {"bar": "met", "least_change_taken_as_resolved": "10%"}, "Young's modulus": {"bar": "missed, with an error in a change of 20%, against a bar of 13% and 44% for predicting no change", "least_change_taken_as_resolved": "22%"}, "refractive index": {"bar": "missed, with an error in a change of 11%, against a bar of 3.5% and 22% for predicting no change", "least_change_taken_as_resolved": "13%"}, "mean bond length": {"bar": "missed, with an error in a change of 2.7% among films, against a bar of 2% and 22% for predicting no change", "least_change_taken_as_resolved": "4%"}, "mean coordination number": {"bar": "missed, with an error in a change of 13% (15% among films), against a bar of 10% and 69% for predicting no change", "least_change_taken_as_resolved": "17%"}}, "failed": {"Tauc gap, between like materials": "an error in a change of 29%, against a bar of 9% and 24% for predicting no change"}}, "remarks": ["Tauc's line is fitted to the cells' mean r²SCAN spectrum of independent electrons, raised by that much, where α is 100,000 to 400,000 cm⁻¹."], "density_g_per_cm3": {"mean": 4.278, "standard_error": 0.014, "cells": 6}, "youngs_modulus_gpa": {"mean": 12.744, "standard_error": 0.385, "cells": 6}, "refractive_index": {"mean": 2.731, "standard_error": 0.038, "cells": 4}, "static_dielectric_constant": {"mean": 9.629, "standard_error": 0.716, "cells": 4}, "tauc_gap_ev": {"mean": 1.51, "standard_error": 0.043, "cells": 4}, "mean_coordination": {"mean": 2.173, "standard_error": 0.004, "cells": 6}, "mean_bond_length_angstrom": {"mean": 2.391, "standard_error": 0.001, "cells": 6}, "formation_energy_ev_per_atom": {"mean": 0.041, "standard_error": 0.003, "cells": 6}, "reuss_lower_bound_on_youngs_modulus_gpa": 11.247, "neighbours": {"As": {"Se": {"number": 2.981, "median_distance_angstrom": 2.425}}, "Se": {"As": {"number": 0.654, "median_distance_angstrom": 2.425}, "Se": {"number": 1.341, "median_distance_angstrom": 2.358}}}, "spectrum": {"note": "Near and below the gap it includes the defect states that so fast a quench leaves.", "photon_energy_ev": [0.5, 1.0, 1.5, 2.0, 2.5, 3.0, 3.5, 4.0, 4.5], "epsilon_2": [0.0, 0.153, 0.467, 1.496, 4.709, 7.046, 8.301, 8.714, 8.448]}, "notes_on_the_results": {"remarks": ["HSE06's highest filled and lowest empty levels at Γ, which may be a defect's, lie 1.58, 1.94, 1.19, 0.93 eV apart in the cells. It puts the six levels on each side of the gap 0.57 eV further apart, on average, than r²SCAN does.", "The cells' own indices are 2.737, 2.634, 2.823, 2.728, and those cells' mean density is 4.276 g/cm³."]}, "run_times": ["melt and quench on a learned NEP in LAMMPS, and an anneal on PET-MAD-S 1.6, 6 runs (100 atoms): 701 to 837 s each on 4 vCPUs (Intel Xeon).", "r²SCAN+rVV10 relaxation in VASP, 6 runs (100 atoms): 548 to 2,835 s each on 16 vCPUs (AMD EPYC, Intel Xeon).", "r²SCAN response to a field in VASP, 4 runs (100 atoms): 1,066 to 1,596 s each on 16 vCPUs (Intel Xeon).", "r²SCAN+rVV10 force constants in VASP, 4 runs (100 atoms): 445 to 817 s each on 16 vCPUs (AMD EPYC, Intel Xeon).", "r²SCAN+rVV10 elastic constants in VASP, 6 runs (100 atoms): 660 to 1,261 s each on 16 vCPUs (AMD EPYC, Intel Xeon).", "HSE06 levels in VASP, 4 runs (100 atoms): 152 to 250 s each on 16 vCPUs (AMD EPYC, Intel Xeon).", "r²SCAN optical spectrum in VASP, 4 runs (100 atoms): 513 to 660 s each on 16 vCPUs (AMD EPYC, Intel Xeon)."]}